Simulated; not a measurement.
{"formula": "W2MoTe6", "space_group": "P3m1", "property": "orbital make-up of the electronic states", "method": {"name": "r²SCAN+rVV10, with Löwdin's projections of the states", "program": "our DFT code", "known_error": "In our tests on 61 crystals, our DFT code and VASP agreed within 0.05 eV on a centre and 1 point on a share nine times in ten, but another choice of orbitals often changes a share by 10 to 60% of itself, and typically moves a centre by 0.1 eV, or by 0.3 for an early metal's d and 0.7 for a metal's p."}, "notes": ["Our DFT code projects the states on free atoms' orbitals, made orthogonal by Löwdin's method, and our own script averages over energy, so counts and shares are approximate.", "A shell's centre is the mean energy of the middle 80% of its filled states, over all its element's atoms, and its marks are the means around their 10% and 90% points. Its count includes its share of the bonds, so a formally empty shell has one too.", "Energies are from the valence-band top, and states are counted down to −17 eV. A shell may have gaps between its marks, so its centre is a mean and needn't be a level. Weight in a distant band can pull a mark far out, and the centre too.", "The shares of the highest filled and the lowest empty state are means over any states that are degenerate with them. Those within 0.3 eV can differ, since a flatter band nearby can outweigh that state.", "The rest of the states lies in shells that aren't named, such as most elements' outer s, or in no orbital, as between the atoms. Most metals' empty p shells aren't projected on, so their neighbours' counts and shares take in part of that weight.", "These states are calculated without spin–orbit coupling, which would split Te 5p and W 5d.", "The remaining notes are on the crystal's structure and ground state.", "Without spin–orbit coupling, a narrow gap in r²SCAN+rVV10 of a compound of Sb, Te, Hg or Tl can be too wide as well as too narrow.", "With spin–orbit coupling a gap in r²SCAN+rVV10 is usually too narrow, so it needn't be nearer the real one than the gap without."], "values": {"filled_shells": {"W 5d": {"electrons_per_atom": 5.2, "centre_eV": -2.44, "lower_mark_eV": -6.6, "upper_mark_eV": -0.6}, "Mo 4d": {"electrons_per_atom": 5.4, "centre_eV": -2.37, "lower_mark_eV": -6.2, "upper_mark_eV": -0.6}, "Te 5s": {"electrons_per_atom": 1.8, "centre_eV": -11.41, "lower_mark_eV": -12.6, "upper_mark_eV": -6.8}, "Te 5p": {"electrons_per_atom": 4.1, "centre_eV": -3.2, "lower_mark_eV": -5.5, "upper_mark_eV": -1.1}}, "shares_within_0.3_eV_of_the_valence_band_top_percent": {"W 5d": 58, "Te 5p": 24, "Mo 4d": 12, "Te 5s": 2, "the rest": 4}, "shares_within_0.3_eV_of_the_conduction_band_bottom_percent": {"Mo 4d": 50, "Te 5p": 24, "W 5d": 19, "Te 5s": 2, "the rest": 6}, "shares_of_the_highest_filled_state_percent": {"W 5d": 77, "Te 5p": 16, "Mo 4d": 5, "the rest": 3}, "shares_of_the_lowest_empty_state_percent": {"Mo 4d": 81, "Te 5p": 11, "the rest": 8}}, "structure": {"cell": {"a": 3.538, "c": 22.046}, "sites": [["W", "1a", 0, 0, 0], ["W", "1b", "1/3", "2/3", 0.3224], ["Mo", "1a", 0, 0, 0.6445], ["Te", "1a", 0, 0, 0.2408], ["Te", "1a", 0, 0, 0.404], ["Te", "1b", "1/3", "2/3", 0.0816], ["Te", "1b", "1/3", "2/3", 0.563], ["Te", "1b", "1/3", "2/3", 0.7259], ["Te", "1b", "1/3", "2/3", 0.9184]], "relaxed_in": "r²SCAN+rVV10", "starting_structure": "a calculated one from the Alexandria database"}, "ground_state": {"method": "r²SCAN+rVV10", "program": "our DFT code", "energy_above_hull_meV_per_atom": 32, "magnetic_order": "none"}, "run_times": {"this_property": ["Our DFT code, r²SCAN+rVV10 single point with density of states (9 atoms, 300 k-points, 972-point k-mesh for the density of states): 31 s on 16 vCPUs (AMD EPYC)."]}}